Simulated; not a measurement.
{"material": "amorphous HfSiO₄ on Si₃Ge", "family": "amorphous insulators on silicon, germanium and other cubic channels", "design": {"channel": "Si3Ge", "host": "Si", "guest": "Hf", "share": 0.5, "nitrogen": 0}, "what": "one cell of amorphous HfSiO₄", "formula": "Hf18O72Si18", "method": "Quenched from the melt with the learned potential PET-MAD, which also gave the vibrations, and relaxed with its cell in r²SCAN (our DFT code). The gap with vibrations is from one snapshot, so its difference from the gap at rest is noisy. A gap is at Γ. It passes over one filled level for every 20 anions, and up to as many empty ones that are spread over fewer than ten atoms. The optical permittivity is from r²SCAN in VASP.", "check_against_measurements": {"summary": "This method failed its check, against internal photoemission from one group on 12 channels and photoemission from seven groups on silicon. Between channels, a change in the insulator's conduction edge over the channel's valence edge was 0.68 eV off (root mean square), where 0.5 was allowed and predicting no change gives 0.70. A change of insulator was 0.69 eV off for electrons, against 0.64, and 0.87 for holes, against 0.92. Without silica, both were about twice as far off as predicting no change. Against internal photoemission, the conduction edges of insulators other than silica lay 0.5 eV too low on silicon, on average, and 0.5 eV too high on germanium. Barriers for holes were 0.7 eV too high on average, and Al₂O₃'s and HfO₂'s on silicon 0.9 to 2.3 eV too high. Nine of the alloy channels weren't compared, SiGe among them. The channel's gap, which the barrier for electrons subtracts, is unchecked, as are the density, the permittivity and the bonds.", "properties": {}}, "caveats": ["By our own rule, a cell is partly crystallised if its cations' strongest Bragg peak is over half a perfect crystal's. Glassy ones have 0.15 to 0.4 of it, and some lie between.", "The hybrid's gaps of these glasses can miss those of real films by about 2 eV either way. Silica's is 9.9 eV against a measured 8.9 (Afanas'ev and Stesmans, 2000)."], "quench_ps": 13.8, "partly_crystallised": false, "density_g_cm3": 4.892, "optical_permittivity_zz": 2.785, "gap_ev": {"r2scan": 5.042, "hse06": 6.126, "dielectric_dependent_pbe0": 7.937, "dielectric_dependent_pbe0_with_vibrations": 7.618}, "cations": {"Hf": {"anions_around": 5.722, "median_bond_angstrom": 2.065}, "Si": {"anions_around": 4.0, "median_bond_angstrom": 1.621}}, "largest_force_left_ev_angstrom": 0.043, "structure_from_learned_potential": {"lattice_angstrom": [[11.863, 0.0, 0.0], [0.0, 11.863, 0.0], [0.0, 0.0, 11.863]], "sites_fractional": [["Hf", 0.7256, 0.6289, 0.033], ["O", 0.8948, 0.6852, 0.8234], ["O", 0.1808, 0.8261, 0.1526], ["Hf", 0.5882, 0.4806, 0.5177], ["O", 0.0187, 0.3391, 0.1037], ["O", 0.1242, 0.6575, 0.81], ["O", 0.6312, 0.0628, 0.7137], ["Si", 0.5769, 0.132, 0.1814], ["O", 0.3163, 0.248, 0.6745], ["O", 0.0701, 0.085, 0.1128], ["O", 0.7252, 0.5343, 0.8927], ["O", 0.9677, 0.4509, 0.9045], ["O", 0.4813, 0.5956, 0.4605], ["O", 0.5763, 0.8542, 0.6449], ["Si", 0.7203, 0.7651, 0.4079], ["Hf", 0.1179, 0.6565, 0.4175], ["Si", 0.9405, 0.8846, 0.3971], ["O", 0.3428, 0.5175, 0.1045], ["Hf", 0.3495, 0.5975, 0.5565], ["Si", 0.2655, 0.2069, 0.5564], ["O", 0.3135, 0.4925, 0.8642], ["Hf", 0.4134, 0.3586, 0.7597], ["Si", 0.5814, 0.1442, 0.8126], ["O", 0.1333, 0.5542, 0.0455], ["O", 0.2438, 0.7425, 0.3593], ["O", 0.4141, 0.4585, 0.6183], ["O", 0.1264, 0.3762, 0.2878], ["Si", 0.2248, 0.3883, 0.3845], ["O", 0.89, 0.9036, 0.8379], ["O", 0.7913, 0.8174, 0.6696], ["O", 0.1344, 0.3166, 0.9235], ["O", 0.1382, 0.1229, 0.3362], ["Hf", 0.3618, 0.1309, 0.9831], ["Hf", 0.505, 0.5686, 0.1599], ["O", 0.5202, 0.4983, 0.8117], ["Si", 0.1313, 0.7374, 0.7008], ["O", 0.4879, 0.1466, 0.0832], ["O", 0.289, 0.974, 0.9649], ["O", 0.5243, 0.3419, 0.4517], ["Si", 0.7655, 0.541, 0.2956], ["Hf", 0.0485, 0.9195, 0.128], ["O", 0.5527, 0.2679, 0.7647], ["Hf", 0.2622, 0.4007, 0.9979], ["Si", 0.87, 0.864, 0.9673], ["Si", 0.3655, 0.8605, 0.9774], ["Si", 0.0055, 0.3331, 0.9596], ["O", 0.7801, 0.6751, 0.3247], ["Hf", 0.4159, 0.6263, 0.8764], ["O", 0.1612, 0.1161, 0.5618], ["O", 0.3959, 0.9138, 0.346], ["Si", 0.123, 0.0469, 0.4502], ["Si", 0.6737, 0.7564, 0.6486], ["Hf", 0.3788, 0.8454, 0.6967], ["O", 0.3381, 0.3426, 0.3239], ["Si", 0.6493, 0.5361, 0.78], ["O", 0.2179, 0.8412, 0.7194], ["O", 0.9962, 0.9942, 0.4594], ["O", 0.3597, 0.1516, 0.47], ["O", 0.6884, 0.6964, 0.5265], ["O", 0.6829, 0.1404, 0.9045], ["O", 0.4031, 0.6962, 0.2174], ["O", 0.4533, 0.8888, 0.0755], ["O", 0.9126, 0.2352, 0.9475], ["O", 0.7034, 0.1656, 0.1477], ["O", 0.17, 0.6626, 0.5873], ["O", 0.8663, 0.9823, 0.039], ["O", 0.9594, 0.902, 0.263], ["O", 0.4676, 0.0893, 0.8631], ["O", 0.2617, 0.2417, 0.1022], ["O", 0.9008, 0.5909, 0.0714], ["Si", 0.5617, 0.9922, 0.6236], ["O", 0.5373, 0.6015, 0.998], ["O", 0.6058, 0.817, 0.3633], ["O", 0.4306, 0.8213, 0.8599], ["O", 0.206, 0.9375, 0.4495], ["O", 0.4259, 0.9962, 0.6363], ["O", 0.6342, 0.6721, 0.7467], ["O", 0.1078, 0.6102, 0.2536], ["O", 0.5647, 0.0108, 0.2443], ["O", 0.5949, 0.0317, 0.4984], ["O", 0.8091, 0.8682, 0.4289], ["O", 0.3608, 0.7888, 0.5309], ["O", 0.7628, 0.7867, 0.992], ["O", 0.8918, 0.4894, 0.2884], ["O", 0.5169, 0.2025, 0.2909], ["O", 0.6998, 0.4833, 0.3973], ["Hf", 0.4739, 0.0607, 0.395], ["Hf", 0.0082, 0.4991, 0.1731], ["O", 0.2046, 0.3142, 0.4953], ["O", 0.7, 0.5273, 0.1736], ["O", 0.5187, 0.4181, 0.2332], ["O", 0.2341, 0.5177, 0.4334], ["Hf", 0.2435, 0.6706, 0.1479], ["O", 0.3896, 0.6694, 0.71], ["Hf", 0.5175, 0.832, 0.2204], ["Hf", 0.0072, 0.6103, 0.9237], ["Si", 0.8987, 0.7989, 0.7491], ["Hf", 0.1273, 0.2158, 0.1949], ["O", 0.365, 0.2907, 0.9165], ["O", 0.3108, 0.7297, 0.9948], ["O", 0.9887, 0.8062, 0.0107], ["O", 0.0107, 0.7966, 0.6726], ["Hf", 0.7996, 0.1348, 0.0129], ["O", 0.6779, 0.4748, 0.6624], ["O", 0.613, 0.7151, 0.1546], ["Si", 0.4745, 0.3342, 0.3269], ["Si", 0.3027, 0.8482, 0.4226], ["O", 0.0019, 0.7675, 0.4318]]}, "structure_after_r2scan": {"lattice_angstrom": [[11.884, 0.168, -0.01], [0.168, 11.568, 0.012], [-0.01, 0.012, 12.029]], "sites_fractional": [["Hf", 0.7259, 0.6256, 0.029], ["O", 0.8953, 0.6864, 0.8197], ["O", 0.175, 0.8282, 0.149], ["Hf", 0.5951, 0.4775, 0.5184], ["O", 0.023, 0.3424, 0.1025], ["O", 0.1249, 0.6605, 0.8065], ["O", 0.6375, 0.0533, 0.7207], ["Si", 0.5823, 0.1348, 0.1836], ["O", 0.3139, 0.2445, 0.6738], ["O", 0.0613, 0.088, 0.1168], ["O", 0.7268, 0.5274, 0.8906], ["O", 0.971, 0.4561, 0.9043], ["O", 0.4862, 0.5982, 0.4696], ["O", 0.5718, 0.8501, 0.6427], ["Si", 0.717, 0.7656, 0.4053], ["Hf", 0.1207, 0.6601, 0.4162], ["Si", 0.9345, 0.889, 0.3948], ["O", 0.3466, 0.5134, 0.1019], ["Hf", 0.3514, 0.5975, 0.5587], ["Si", 0.2638, 0.2032, 0.5569], ["O", 0.3152, 0.489, 0.864], ["Hf", 0.4102, 0.3533, 0.7601], ["Si", 0.5872, 0.1358, 0.8196], ["O", 0.1352, 0.5574, 0.0457], ["O", 0.2483, 0.7424, 0.3598], ["O", 0.4133, 0.4547, 0.6206], ["O", 0.1297, 0.3793, 0.2877], ["Si", 0.227, 0.3878, 0.384], ["O", 0.8848, 0.9085, 0.8361], ["O", 0.7879, 0.8203, 0.6676], ["O", 0.1367, 0.3143, 0.9247], ["O", 0.1344, 0.1283, 0.338], ["Hf", 0.3691, 0.1237, 0.9891], ["Hf", 0.5058, 0.5682, 0.1545], ["O", 0.5224, 0.4937, 0.809], ["Si", 0.1304, 0.7427, 0.698], ["O", 0.4935, 0.1581, 0.0884], ["O", 0.2816, 0.9758, 0.9566], ["O", 0.5248, 0.3397, 0.456], ["Si", 0.764, 0.5359, 0.2925], ["Hf", 0.0379, 0.9205, 0.1257], ["O", 0.5504, 0.2596, 0.7678], ["Hf", 0.2637, 0.397, 0.9976], ["Si", 0.8676, 0.8619, 0.9618], ["Si", 0.3607, 0.8609, 0.9759], ["Si", 0.0082, 0.3352, 0.9604], ["O", 0.7766, 0.6731, 0.3217], ["Hf", 0.4176, 0.6237, 0.8743], ["O", 0.1566, 0.1167, 0.5613], ["O", 0.3924, 0.9185, 0.3452], ["Si", 0.1157, 0.051, 0.4495], ["Si", 0.6745, 0.7536, 0.6453], ["Hf", 0.3762, 0.8493, 0.699], ["O", 0.341, 0.3389, 0.325], ["Si", 0.6521, 0.5277, 0.7785], ["O", 0.2155, 0.8471, 0.7189], ["O", 0.9881, 0.0018, 0.455], ["O", 0.3587, 0.1433, 0.4723], ["O", 0.693, 0.6947, 0.5239], ["O", 0.6902, 0.1403, 0.909], ["O", 0.4033, 0.6971, 0.2141], ["O", 0.4423, 0.8998, 0.0756], ["O", 0.9144, 0.2383, 0.9506], ["O", 0.709, 0.1675, 0.1523], ["O", 0.1709, 0.6673, 0.5858], ["O", 0.8682, 0.9795, 0.039], ["O", 0.9549, 0.9027, 0.2619], ["O", 0.4806, 0.0771, 0.8769], ["O", 0.2628, 0.2362, 0.1039], ["O", 0.8993, 0.5921, 0.0698], ["Si", 0.5605, 0.993, 0.6304], ["O", 0.5394, 0.599, 0.9944], ["O", 0.5987, 0.8147, 0.3618], ["O", 0.4289, 0.8184, 0.8617], ["O", 0.1974, 0.9364, 0.4468], ["O", 0.4271, 0.0051, 0.6534], ["O", 0.6389, 0.6663, 0.7417], ["O", 0.1072, 0.6156, 0.2539], ["O", 0.5689, 0.0088, 0.2418], ["O", 0.5912, 0.0325, 0.5062], ["O", 0.8025, 0.8722, 0.423], ["O", 0.36, 0.7973, 0.5332], ["O", 0.7603, 0.7867, 0.9856], ["O", 0.8911, 0.4829, 0.2827], ["O", 0.5249, 0.2034, 0.2952], ["O", 0.7017, 0.4776, 0.3951], ["Hf", 0.4786, 0.0602, 0.3947], ["Hf", 0.0082, 0.5048, 0.1731], ["O", 0.2056, 0.3149, 0.4942], ["O", 0.6994, 0.5239, 0.171], ["O", 0.5203, 0.4248, 0.244], ["O", 0.2391, 0.5192, 0.4322], ["Hf", 0.2428, 0.6701, 0.1478], ["O", 0.3902, 0.6695, 0.7101], ["Hf", 0.5146, 0.8343, 0.2169], ["Hf", 0.0116, 0.6183, 0.9226], ["Si", 0.8958, 0.8032, 0.746], ["Hf", 0.1279, 0.2176, 0.1954], ["O", 0.3644, 0.2817, 0.9158], ["O", 0.3101, 0.7287, 0.9963], ["O", 0.9873, 0.7999, 0.0041], ["O", 0.0079, 0.8032, 0.6715], ["Hf", 0.804, 0.1392, 0.0177], ["O", 0.6814, 0.4633, 0.6629], ["O", 0.612, 0.7189, 0.1476], ["Si", 0.4768, 0.3358, 0.3322], ["Si", 0.302, 0.8519, 0.4226], ["O", 0.9989, 0.7702, 0.4333]]}, "run_times": ["r²SCAN and HSE06 on the channel's crystal in our DFT code (8 atoms): 120 s on 16 vCPUs (Intel Xeon).", "melt, quench and vibrations of the glass with PET-MAD, 6 runs (108 atoms): 848 to 2,033 s each on 4 vCPUs (AMD EPYC, Intel Xeon).", "r²SCAN relaxation of the glass in our DFT code, 6 runs (108 atoms): 125 to 521 s each on 16 vCPUs (AMD EPYC, Intel Xeon).", "levels of the glass in our DFT code, once with HSE06 and twice with dielectric-dependent PBE0, 6 runs (108 atoms): 339 to 556 s each on 16 vCPUs (AMD EPYC).", "melt and quench of the insulator on the channel with PET-MAD, 10 runs (224 atoms): 1,033 to 1,814 s each on 16 vCPUs (AMD EPYC).", "r²SCAN relaxation of the stack in our DFT code, 10 runs (224 atoms): 149 to 433 s each on 16 vCPUs (AMD EPYC, Intel Xeon)."]}